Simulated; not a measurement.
{"formula": "Sr3BiAs", "space_group": "P2_1/c", "property": "band gap", "method": {"name": "HSE06, without phonons or spin–orbit coupling, but for the values that name the coupling", "program": "dft", "known_error": "In our tests on 56 compounds of Tl, Pb or Bi, HSE06 without spin–orbit coupling missed the measured gap by 0.5 eV on average, and was usually too wide."}, "notes": ["HSE06's band edges were sought on its k-mesh, at points where the ground state's bands lie at or near their edges, and where its own levels pointed to a narrower gap. So a place that symmetry doesn't fix is usually taken from those bands, and is only rough.", "The change that spin–orbit coupling makes to the gap is from HSE06 made self-consistent with it.", "In our tests on 16 gaps under 4 eV, HSE06 with the coupling was 0.2 eV narrower than measured on average, and it can be 1 eV narrower in an ionic crystal.", "Coordinates of k are in the reciprocal axes of the conventional cell."], "caution": "The crystal's structure or ground state is in some doubt; see the notes after the results.", "structure": {"cell": {"a": 9.37, "b": 8.624, "c": 9.005, "beta": 99.28}, "sites": [["Sr", "4e", 0.0515, 0.0045, 0.2193], ["Sr", "4e", 0.2635, 0.1132, 0.5824], ["Sr", "4e", 0.3693, 0.7042, 0.4805], ["Bi", "4e", 0.4118, 0.0652, 0.2637], ["As", "4e", 0.059, 0.7172, 0.012]], "relaxed_in": "r²SCAN+rVV10", "starting_structure": "a calculated one from the Alexandria database"}, "values": {"band_gap_eV": 0.84, "gap_type": "indirect, but nearly direct", "valence_top_at": "near k = (0.1, 0, −0.24)", "conduction_bottom_at": "Γ", "least_direct_gap_eV": 0.85, "least_direct_gap_at": "Γ", "band_gap_with_spin_orbit_eV": 0.64, "gap_type_with_spin_orbit": "indirect", "least_direct_gap_with_spin_orbit_eV": 0.7}, "ground_state": {"method": "r²SCAN+rVV10", "program": "dft", "energy_above_hull_meV_per_atom": 37, "band_gap_eV": 0.71, "band_gap_with_spin_orbit_eV": 0.59, "magnetic_order": "none"}, "notes_on_the_results": {"notes": ["At their nearest, the two edges' k-points lie 0.17 Å⁻¹ apart.", "The coupling changes the ground state's gap by at most a third, and on average narrows its direct gaps by under a third of the least one, so the bands are taken not to be inverted by it.", "The remaining notes are on the crystal's structure and ground state.", "The crystal lies 37 meV per atom above another structure of this formula, one built by analogy with a form of Ca₃BiAs, in space group Pmmn."]}, "run_times": {"this_property": ["HSE06 single point with band energies (20 atoms, 18 k-points, bands at 8 k-points): 42 s on 32 vCPUs (AMD EPYC).", "HSE06 single point with band energies (20 atoms, 6 k-points, bands at 8 k-points): 35 s on 16 vCPUs (AMD EPYC).", "HSE06+SOC single point with band energies (20 atoms, 18 k-points, bands at 1 k-point): 2.5 min on 32 vCPUs (AMD EPYC).", "Together these used 1.8 vCPU-hours."]}}